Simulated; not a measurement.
{"formula": "Ca3Cu3(AsO4)4", "space_group": "C2", "property": "effective masses", "method": {"name": "r²SCAN without spin–orbit coupling or phonons, as the bare bands' conductivity masses, averaged over each edge's carriers at 300 K", "program": "The DFT code and BoltzTraP2 26.3.1"}, "notes": ["A carrier's mass is the harmonic mean over directions.", "The distance to the next band is the least at one k-point, among the states within 0.1 eV of the edge.", "A density-of-states mass is that of one band with both spins which would hold as many carriers.", "The moments are held in their order, which a real crystal may have lost at 300 K. Another order, even of nearly the same energy, can halve or double a heavy mass.", "Values are capped at 50 mₑ. A heavier mass is only rough, and the interpolation's noise can make it far too light.", "Coordinates of k are in the reciprocal axes of the conventional cell.", "The remaining notes are on the crystal's structure and ground state.", "r²SCAN can choose the wrong magnetic order, or give one to a crystal that really has none."], "caution": "Some of these results are doubtful; see the notes after them.", "structure": {"cell": {"a": 16.884, "b": 5.082, "c": 9.185, "beta": 116.95}, "sites": [["Ca", "2a", 0, 0, 0], ["Ca", "4c", 0.2301, 0.4949, 0.7063], ["Cu", "2b", 0, 0.5007, 0.5], ["Cu", "4c", 0.1195, 0.0185, 0.7929], ["As", "4c", 0.0955, 0.0175, 0.4335], ["As", "4c", 0.1582, 0.5065, 0.0367], ["O", "4c", 0.0032, 0.0464, 0.2528], ["O", "4c", 0.0889, 0.2273, 0.5765], ["O", "4c", 0.0967, 0.6616, 0.1079], ["O", "4c", 0.0983, 0.717, 0.5155], ["O", "4c", 0.1441, 0.6157, 0.8521], ["O", "4c", 0.1454, 0.1733, 0.0325], ["O", "4c", 0.1864, 0.1004, 0.4209], ["O", "4c", 0.2356, 0.0683, 0.8153]], "relaxed_in": "r²SCAN", "starting_structure": "a calculated one from the Open Quantum Materials Database"}, "values": {"electron_mass_mₑ": 9.0, "electron_masses_by_direction_mₑ": {"along b": 4.4, "at 16° from the normal to the bc plane": 11, "at 16° from c": "over 50"}, "electron_density_of_states_mass_mₑ": 6.6, "effective_density_of_conduction_states_at_300_K_per_cm3": 4.3e+20, "conduction_bottom_at": "zone-boundary point k = (1, 0, −0.5)", "distance_to_the_next_conduction_band_of_its_spin_eV": 0.0, "distance_to_the_conduction_bottom_of_the_other_spin_eV": 0.03, "hole_mass_mₑ": 5.7, "hole_masses_by_direction_mₑ": {"along b": 1.9, "at 2° from c": "over 50", "at 2° from the normal to the bc plane": "over 50"}, "hole_density_of_states_mass_mₑ": 7.8, "effective_density_of_valence_states_at_300_K_per_cm3": 5.5e+20, "valence_top_at": "zone-boundary point k = (0.5, 0.5, 0)", "distance_to_the_next_valence_band_of_its_spin_eV": 0.01, "distance_to_the_valence_top_of_the_other_spin_eV": 0.29}, "ground_state": {"method": "r²SCAN", "program": "dft", "energy_above_hull_meV_per_atom": 29, "magnetic_order": "ferrimagnetic", "kind_of_order_is_decided_in_this_method": false}, "notes_on_the_results": {"notes": ["Electrons, whose edge lies at the zone-boundary point k = (1, 0, −0.5): 4.43 mₑ along b, 11.2 at 16° from the normal to the bc plane and 58 at 16° from c, with a harmonic mean of 9.01. Their density-of-states mass, that of one band with both spins which would hold as many carriers as all their valleys do, is 6.64 mₑ. At the edge's own wavevector, the next band of its spin lies 0.13 eV higher. Among the states within 0.1 eV of the edge, that vertical distance falls to zero. The other spin's edge lies about 0.03 eV higher.", "Holes, whose edge lies at the zone-boundary point k = (0.5, 0.5, 0): 1.91 mₑ along b, 210 at 2° from c and 2600 at 2° from the normal to the bc plane, with a harmonic mean of 5.68. Their density-of-states mass, that of one band with both spins which would hold as many carriers as all their valleys do, is 7.82 mₑ. At the edge's own wavevector, the next band of its spin lies 0.02 eV lower. Among the states within 0.1 eV of the edge, that vertical distance falls to about 0.01 eV. The other spin's edge lies about 0.29 eV lower.", "HSE06 puts the valence top near k = (1, 0.2, −0.5), so the holes' masses may differ from these.", "The gap of these bands, 1.37 eV, is well under HSE06's, 3.79, but HSE06 can overstate the gaps of such compounds, so either may be the nearer.", "The remaining notes are on the crystal's structure and ground state.", "Another structure of this formula, a measured one (COD 2002708) in space group P2_1/c, lies 22 meV per atom below the crystal.", "The magnetic order is undecided, since the lowest states are too close to rank with confidence.", "The gap depends on the order: in r²SCAN and on the same k-points, another state, with opposed spins and no net moment, has a gap that is 0.12 eV wider.", "Without a U, the gap in r²SCAN of a compound with moments on an open d shell can be several times too narrow."], "on_the_method": {"known_error": "We have no test on magnets or on bands as narrow as its electrons' and holes', whose masses depend strongly on the functional, and whose real carriers often hop as small polarons."}}, "run_times": {"this_property": ["r²SCAN single point with band energies, 5 runs (26 atoms, 120 k-points, spin-polarised): from 36 s (bands at 1 k-point) to 4.2 min (bands at 320 k-points) on 16 vCPUs (AMD EPYC), summing to 12 min.", "BoltzTraP2, band interpolation and Boltzmann transport (26 atoms, 8 bands, 275 irreducible k-points): 3 s on 4 vCPUs (AMD EPYC).", "Together these used 3.3 vCPU-hours."]}}